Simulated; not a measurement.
{"formula": "C18H14CuN8", "space_group": "P-1", "property": "electric field gradients and quadrupole couplings", "method": {"name": "r²SCAN+rVV10", "program": "dft", "known_error": "In our tests on 74 crystals, none a known magnet or with a U, 83 quadrupole couplings lay typically 10% from the measured ones, but small ones can be far off, and in four salts with nearly degenerate d orbitals Fe's Mössbauer splittings were mostly 1.6 to 3 times too large."}, "notes": ["The gradients are for atoms at rest. Vzz is the tensor's principal value of largest size. A coupling is the size of eQVzz/h, for the isotope's tabulated quadrupole moment Q (Stone, IAEA, INDC(NDS)-0833, 2021). A site's number counts its element's sites in the structure's order.", "The gradients are those of the magnetic state, whose order, uneven filling of the orbitals or slight distortion can give a site a gradient or an asymmetry that the structure's symmetry forbids. Where it makes a site's atoms differ, the largest is given. An NQR line leaves out the hyperfine field of that order, which would split it.", "Our tests had no ²H, and no ¹⁴N in a molecule. Where water or a CH₃, NH₃ or NH₄ group turns, a measured coupling is an average, and can be far smaller.", "The remaining notes are on the crystal's structure and ground state.", "Without a U, the gap in r²SCAN+rVV10 of a compound with moments on an open d shell can be several times too narrow.", "r²SCAN+rVV10 can choose the wrong magnetic order, or give one to a crystal that really has none."], "caution": "Some of these results are doubtful; see the notes after them.", "values": {"sites": {"Cu": {"Vzz_1e21_V_per_m2": -14.0, "asymmetry": 0.31, "Vzz_axis": "at 89° to its shortest bond (to N)", "isotope": "63Cu", "quadrupole_coupling_size_MHz": 74.2, "highest_NQR_line_MHz": 37.7}, "C1": {"Vzz_1e21_V_per_m2": -2.68, "asymmetry": 0.22}, "C2": {"Vzz_1e21_V_per_m2": 2.95, "asymmetry": 0.87}, "C3": {"Vzz_1e21_V_per_m2": -2.52, "asymmetry": 0.12}, "C4": {"Vzz_1e21_V_per_m2": 2.56, "asymmetry": 0.71}, "C5": {"Vzz_1e21_V_per_m2": 3.62, "asymmetry": 0.24}, "C6": {"Vzz_1e21_V_per_m2": 2.65, "asymmetry": 0.04}, "C7": {"Vzz_1e21_V_per_m2": 3.28, "asymmetry": 0.84}, "C8": {"Vzz_1e21_V_per_m2": 2.78, "asymmetry": 0.08}, "C9": {"Vzz_1e21_V_per_m2": 3.8, "asymmetry": 0.17}, "N1": {"Vzz_1e21_V_per_m2": 2.24, "asymmetry": 0.31, "isotope": "14N", "quadrupole_coupling_size_MHz": 1.11, "highest_NQR_line_MHz": 0.916}, "N2": {"Vzz_1e21_V_per_m2": -4.1, "asymmetry": 0.58, "isotope": "14N", "quadrupole_coupling_size_MHz": 2.03, "highest_NQR_line_MHz": 1.81}, "N3": {"Vzz_1e21_V_per_m2": -5.38, "asymmetry": 0.06, "isotope": "14N", "quadrupole_coupling_size_MHz": 2.66, "highest_NQR_line_MHz": 2.03}, "N4": {"Vzz_1e21_V_per_m2": 8.06, "asymmetry": 0.42, "isotope": "14N", "quadrupole_coupling_size_MHz": 3.98, "highest_NQR_line_MHz": 3.4}, "H1": {"Vzz_1e21_V_per_m2": 2.88, "asymmetry": 0.07, "isotope": "2H", "quadrupole_coupling_size_MHz": 0.199, "highest_NQR_line_MHz": 0.153}, "H2": {"Vzz_1e21_V_per_m2": 2.83, "asymmetry": 0.08, "isotope": "2H", "quadrupole_coupling_size_MHz": 0.195, "highest_NQR_line_MHz": 0.15}, "H3": {"Vzz_1e21_V_per_m2": 2.97, "asymmetry": 0.05, "isotope": "2H", "quadrupole_coupling_size_MHz": 0.205, "highest_NQR_line_MHz": 0.157}, "H4": {"Vzz_1e21_V_per_m2": 2.82, "asymmetry": 0.07, "isotope": "2H", "quadrupole_coupling_size_MHz": 0.195, "highest_NQR_line_MHz": 0.15}, "H5": {"Vzz_1e21_V_per_m2": 2.88, "asymmetry": 0.06, "isotope": "2H", "quadrupole_coupling_size_MHz": 0.199, "highest_NQR_line_MHz": 0.152}, "H6": {"Vzz_1e21_V_per_m2": 2.88, "asymmetry": 0.06, "isotope": "2H", "quadrupole_coupling_size_MHz": 0.199, "highest_NQR_line_MHz": 0.152}, "H7": {"Vzz_1e21_V_per_m2": 2.8, "asymmetry": 0.04, "isotope": "2H", "quadrupole_coupling_size_MHz": 0.193, "highest_NQR_line_MHz": 0.147}}}, "structure": {"cell": {"a": 6.805, "b": 7.316, "c": 9.614, "alpha": 106.85, "beta": 105.08, "gamma": 95.49}, "sites": [["Cu", "1a", 0, 0, 0], ["C", "2i", 0.1962, 0.6362, 0.8927], ["C", "2i", 0.2005, 0.1882, 0.3321], ["C", "2i", 0.2349, 0.3255, 0.8718], ["C", "2i", 0.2729, 0.726, 0.3841], ["C", "2i", 0.2785, 0.6219, 0.2465], ["C", "2i", 0.3543, 0.2497, 0.4703], ["C", "2i", 0.4268, 0.074, 0.2021], ["C", "2i", 0.411, 0.8693, 0.6642], ["C", "2i", 0.4437, 0.7793, 0.5249], ["N", "2i", 0.1303, 0.7779, 0.9298], ["N", "2i", 0.206, 0.1734, 0.8873], ["N", "2i", 0.2343, 0.1007, 0.1992], ["N", "2i", 0.277, 0.4873, 0.8454], ["H", "2i", 0.0433, 0.2084, 0.3247], ["H", "2i", 0.1318, 0.7786, 0.3957], ["H", "2i", 0.1455, 0.5932, 0.1476], ["H", "2i", 0.3159, 0.3185, 0.5734], ["H", "2i", 0.2607, 0.9011, 0.6703], ["H", "2i", 0.45, 0.0019, 0.0941], ["H", "2i", 0.4128, 0.5624, 0.227]], "relaxed_in": "r²SCAN+rVV10", "starting_structure": "a measured one from the Crystallography Open Database"}, "ground_state": {"method": "r²SCAN+rVV10", "program": "dft", "energy_above_hull_meV_per_atom": 297, "magnetic_order": "ferromagnetic", "kind_of_order_is_decided_in_this_method": false}, "notes_on_the_results": {"notes": ["By Löwdin's projections, Cu's d orbitals hold 9.26 electrons, and dxy + dx²−y² − (dxz + dyz)/2 − dz² is −0.61, with z along the axis of Vzz. These counts move charge from anions to cations, so they compare only between sites with like neighbours, and to about 0.03 electron. A positive imbalance makes Vzz more positive, but uneven p orbitals, which aren't counted, often outweigh it.", "Where the asymmetry is near 1, Vzz's sign and axis say little.", "The remaining notes are on the crystal's structure and ground state.", "Its volume ends 8% smaller and its cell's a ends 6% shorter than in the measured structure from which it began. The calculation leaves out thermal and zero-point expansion.", "The magnetic order is undecided, since the lowest states are too close to rank with confidence."]}, "run_times": {"this_property": ["r²SCAN+rVV10 single point with electric field gradients (41 atoms, 96 k-points, spin-polarised): 61 s on 16 vCPUs (AMD EPYC).", "r²SCAN+rVV10 single point (41 atoms, 96 k-points, spin-polarised): 70 s on 16 vCPUs (AMD EPYC).", "Together these used 35 vCPU-minutes."]}}